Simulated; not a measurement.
{"formula": "V5Si", "space_group": "Cmmm", "property": "surface energy and work function", "of": {"face": "(0 0 1)", "terminations": ["V2Si, with 3 V at 1.56 Å beneath it as cut", "3 V, with V2Si at 1.56 Å beneath it as cut"]}, "method": {"name": "r²SCAN on a slab", "program": "dft", "known_error": "In our r²SCAN tests on four faces of Fe and Ni, work functions were 0.25 to 1.0 eV too low, and Fe's mean surface energy matched measurement; other magnets' are untested."}, "notes": ["The slab was started in the crystal's magnetic order, and no other was tried at the face.", "The surface stress is rough: in our test on one face of a metal, it went from 0.8 to 1.9 N/m with the mesh and the thickness.", "The moments are sizes, for each element's outermost atoms, however deep those lie. Each is within a sphere whose radius is about 0.4 of its atom's shortest bond, so a change in that bond at the face changes the value by that alone.", "The cut breaks 51.8 V–V (2.51 to 3.12 Å) and 15.9 V–Si (2.57 to 2.61 Å) bonds per nm², for the two new faces together.", "The slab's two sides differ, so its energy and stress are their means, and any pair of numbers is in the order of the terminations.", "The slab is bare and stoichiometric. A learned potential (PET-OMat) chose its cut and starting positions, from which r²SCAN relaxed it, with its middle held. A reconstruction may have been missed, and no other thickness was tried."], "caution": "Some of these results are doubtful; see the notes after them.", "structure": {"cell": {"a": 4.076, "b": 12.319, "c": 3.12}, "sites": [["V", "2a", 0, 0, 0], ["V", "4i", 0, 0.3305, 0], ["V", "4j", 0, 0.1595, 0.5], ["Si", "2c", 0.5, 0, 0.5]], "relaxed_in": "r²SCAN", "starting_structure": "a calculated one from the Alexandria database", "slab": {"atoms": 48, "thickness_A": 12.5, "surface_cell": {"a": 4.08, "b": 12.32, "gamma": 90.0}}}, "values": {"mean_surface_energy_J_per_m2": 2.38, "work_function_eV": [3.8, 4.28], "mean_tensile_surface_stress_averaged_over_directions_N_per_m": 2.6, "outer_atoms_move_out_from_slab_middle_A": [{"V": -0.04, "Si": 0.06}, {"V": {"least": -0.07, "greatest": 0.05}}], "moment_within_spheres_of_topmost_atoms_μB": [{"V": 1.43}, {"V": 1.96}], "their_moment_within_spheres_in_the_crystal_μB": [{"V": 0.0}, {"V": 0.46}]}, "ground_state": {"method": "r²SCAN", "program": "dft", "energy_above_hull_meV_per_atom": 69, "magnetic_order": "antiferromagnetic", "kind_of_order_is_decided_in_this_method": false}, "notes_on_the_results": {"notes": ["Those differ slightly, which adds to the error of any difference between the runs, and can by itself fail a check.", "The remaining notes are on the crystal's structure and ground state.", "The magnetic order is undecided, since the lowest states are too close to rank with confidence. Only some starts reach its moments, and DFT often gives such a metal moments that the real one lacks, so this one's may not be real."]}, "run_times": {"this_property": ["The learned potential PET-OMat, first guess at the structure, which DFT may not use (12 atoms): 11 s on 4 vCPUs (AMD EPYC).", "The learned potential PET-OMat, screening and relaxations of candidate slabs, 4 runs: from 26 s (at most 121 atoms, 1 face) to 1.9 min (at most 96 atoms, 12 faces) on 16 vCPUs, summing to 4.4 min.", "r²SCAN relaxation in a fixed cell, 3 runs (spin-polarised, cell with vacuum): from 94 s (24 atoms, 54 k-points, 5 steps) to 3.5 min (36 atoms, 36 k-points, 7 steps) on 16 vCPUs (AMD EPYC), summing to 7.5 min.", "r²SCAN single point, 9 runs (spin-polarised): from 54 s (12 atoms, 1,377 k-points) to 7.5 min (72 atoms, 45 k-points, cell with vacuum) on 16 vCPUs, summing to 26 min.", "r²SCAN relaxation in a fixed cell, with its SCF unconverged (72 atoms, 18 k-points, spin-polarised, cell with vacuum, 2 steps): 2.0 h on 16 vCPUs (AMD EPYC).", "r²SCAN relaxation in a fixed cell (72 atoms, 18 k-points, spin-polarised, cell with vacuum, 6 steps): 5.2 h on 32 vCPUs (Intel Xeon).", "r²SCAN relaxation in a fixed cell (72 atoms, 18 k-points, spin-polarised, cell with vacuum, 6 steps): 29 min on 16 vCPUs (AMD EPYC).", "Together these used 216 vCPU-hours.", "These runs were for 5 cuts of its faces together."]}}